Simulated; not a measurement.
{"formula": "Y3Ir8Zn", "space_group": "R3m", "property": "Mössbauer parameters", "of": {"nucleus": "193Ir"}, "method": {"name": "r²SCAN", "program": "dft", "known_error": "These runs use's own PAW data, which differ from the ground state's."}, "notes": ["Spin–orbit coupling is left out, which can move the gradients at and beside Ir. In our tests it moved some heavy elements' by next to nothing, and Bi's in Bi₂Se₃ by over half."], "structure": {"cell": {"a": 5.294, "c": 25.846}, "sites": [["Y", "3a", 0, 0, 0], ["Y", "3a", 0, 0, 0.1287], ["Y", "3a", 0, 0, 0.5119], ["Ir", "3a", 0, 0, 0.3152], ["Ir", "3a", 0, 0, 0.8157], ["Ir", "9b", 0.1664, 0.8336, 0.3989], ["Ir", "9b", 0.1665, 0.8335, 0.9002], ["Zn", "3a", 0, 0, 0.6399]], "relaxed_in": "r²SCAN", "starting_structure": "a calculated one from the Alexandria database"}, "values": {"sites": {"Ir1": {"isomer_shift_mm_per_s": 0.85, "quadrupole_splitting_mm_per_s": -3.13, "Vzz_1e21_V_per_m2": -20.3, "asymmetry": 0, "Vzz_axis": "along c"}, "Ir2": {"isomer_shift_mm_per_s": 1.07, "quadrupole_splitting_mm_per_s": -3.2, "Vzz_1e21_V_per_m2": -20.7, "asymmetry": 0, "Vzz_axis": "along c"}, "Ir3": {"isomer_shift_mm_per_s": 0.95, "quadrupole_splitting_mm_per_s": -3.67, "Vzz_1e21_V_per_m2": -23.8, "asymmetry": 0.06, "Vzz_axis": "at 35° to its shortest bond (to Ir)"}, "Ir4": {"isomer_shift_mm_per_s": 1.09, "quadrupole_splitting_mm_per_s": -3.41, "Vzz_1e21_V_per_m2": -22.1, "asymmetry": 0.09, "Vzz_axis": "at 36° to its shortest bond (to Ir)"}}, "mean_isomer_shift_mm_per_s": 1.01}, "ground_state": {"method": "r²SCAN", "program": "dft", "energy_above_hull_meV_per_atom": 69, "magnetic_order": "none"}, "notes_on_the_results": {"notes": ["The parameters are for atoms at rest. Velocities are for the γ ray of 73 keV. The splitting has the sign of eQVzz, for the ground level's tabulated quadrupole moment Q of +751 mb (Stone, IAEA, INDC(NDS)-0833, 2021). A site's number counts its element's sites in the structure's order.", "By Löwdin's projections in the DFT code, Ir2's d orbitals hold 7.98 electrons, and dxy + dx²−y² − (dxz + dyz)/2 − dz² is +0.31, with z along the axis of Vzz; Ir3's d orbitals hold 8.02 electrons, and dxy + dx²−y² − (dxz + dyz)/2 − dz² is +0.27, with z along the axis of Vzz; Ir4's d orbitals hold 8.00 electrons, and dxy + dx²−y² − (dxz + dyz)/2 − dz² is +0.31, with z along the axis of Vzz. These counts move charge from anions to cations, so they compare only between sites with like neighbours, and to about 0.03 electron. A positive imbalance makes Vzz more positive, but uneven p orbitals, which aren't counted, often outweigh it.", "The isomer shift is against Ir metal, from the density at the nucleus by a straight line that is fitted to the measured shifts of 7 sites. So few sites make the known error itself unsure, and five of them are complex ions, which we calculated in salts of our own choice."]}, "run_times": {"this_property": ["r²SCAN single point with electric field gradients (12 atoms, 864 k-points): 1.8 min on 4 vCPUs (Intel Xeon).", "r²SCAN single point with electric field gradients on a coarser k-mesh as a check (12 atoms, 500 k-points): 2.0 min on 4 vCPUs (Intel Xeon).", "r²SCAN single point (12 atoms, 500 k-points): 56 s on 4 vCPUs (AMD EPYC).", "Together these used 19 vCPU-minutes."]}}